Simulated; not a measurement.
{"formula": "C12H12Br2Cl2CuN2", "space_group": "P-1", "property": "relaxed structure and formation energy", "method": {"name": "r²SCAN+rVV10", "program": "dft", "known_error": "On molecular and organic crystals with hydrogen in our tests, none with a Hubbard U, it put 14 formation energies 0.1 eV per atom below their measured enthalpies, and made volumes 5% too small, on average. Its competing phases and elements may have used any of our builds. Put on one zero, their energies agreed within 0.13 meV per atom in nine of ten, but about one magnetic run in fifty ended in another state."}, "notes": ["The hull is built from a list of measured and predicted phases of these elements, in the same method. Most of those were relaxed by a learned potential and then loosely by DFT, which in a few left the potential's cell as it was.", "In our tests the cohesive energies of 22 transition metals missed by 0.4 eV per atom on average, and a compound carries its elements' errors in proportion.", "The formation energy leaves out zero-point energy, which matters with so much hydrogen.", "The cohesive energy is relative to free atoms, and not to free molecules.", "An organic compound can lie far above the hull and still keep, since its bonds change only over high barriers.", "The groups are judged by their atoms' distances, and leave out bonds to metals.", "A label such as H1 counts that element's sites, in the structure's order.", "Our list of phases has no other structure of this formula, so none was compared.", "r²SCAN binds monovalent Cu in halides too weakly against divalent Cu and the metal, by 0.3 to 0.5 eV for each Cu atom in our tests against measurement. So it makes the real CuCl, CuBr and CuI unstable, and halides with less Cu too stable.", "Without a U, the gap in r²SCAN+rVV10 of a compound with moments on an open d shell can be several times too narrow.", "r²SCAN+rVV10 can choose the wrong magnetic order, or give one to a crystal that really has none."], "caution": "Some of these results are doubtful; see the notes after them.", "values": {"formation_energy_eV_per_atom": -0.121, "energy_above_hull_meV_per_atom": 234, "cohesive_energy_eV_per_atom": 4.63, "band_gap_eV": 1.28, "gap_is_direct": false, "least_direct_gap_eV": 1.88, "density_g_per_cm3": 2.17, "volume_Å3_per_atom": 11.8, "magnetic_order": "ferromagnetic", "kind_of_order_is_decided_in_this_method": false, "net_moment_μB_per_formula_unit": 1.0, "covalent_groups_of_non_metals_per_formula_unit": {"C6H6ClN": 2}, "dimensions_of_bonding": 0, "is_polar": false, "nearest_neighbours_Å": {"H–C": 1.08, "N–C": 1.33, "C–C": 1.38, "C–Cl": 1.73, "N–Cu": 1.97, "Cu–Br": 2.42}, "neighbours": {"N": "2 C at 1.33 and 1.34 Å (119° apart) and 1 Cu at 1.97 Å", "H1, H2, H3, H4, H5 and H6": "1 C at 1.08 to 1.09 Å", "Cu": "2 N at 1.97 Å (180° apart) and 2 Br at 2.42 Å [CuN₂Br₂ square]", "C1": "1 N at 1.33 Å, 1 C at 1.39 Å (N–C–C 124°) and 1 Cl at 1.73 Å", "C2": "3 C (2 at 1.39 and 1 at 1.49 Å)", "C3": "3 H at 1.09 Å and 1 C at 1.49 Å", "C4 and C6": "1 H at 1.08 to 1.09 Å and 2 C at 1.38 to 1.39 Å (C–C–C 119 to 121°)", "C5": "1 H at 1.09 Å, 1 N at 1.34 Å and 1 C at 1.38 Å (N–C–C 121°)", "Br": "1 Cu at 2.42 Å", "Cl": "1 C at 1.73 Å"}, "lowest_mixture_of_other_formulas": [{"formula": "NH4Cl", "space_group": "P-43m", "share_of_atoms": 0.387, "formation_energy_eV_per_atom": -0.706, "structure_is_from": "the Materials Project"}, {"formula": "C", "share_of_atoms": 0.355}, {"formula": "CH4", "space_group": "I-43m", "share_of_atoms": 0.161, "formation_energy_eV_per_atom": -0.258, "structure_is_from": "the Materials Project"}, {"formula": "CuBr2", "space_group": "C2/m", "share_of_atoms": 0.097, "formation_energy_eV_per_atom": -0.422, "structure_is_from": "the Materials Project"}], "energy_above_that_mixture_meV_per_atom": 234}, "measured": ["Measured at 111 K: a = 6.095 Å, b = 7.472 Å, c = 9.565 Å, α = 104.58°, β = 91.81° and γ = 112.83° (Herringer et al., Dalton transactions, 2011; COD 7015517). The relaxed volume is 4.9% smaller. In the measured cell, the relaxed fractional coordinates put every atom but H within 0.18 Å of its measured place, and every H within 0.35 Å. A measured place of H is often rough, above all where it was found with X-rays, which hardly see H and put it too near the atom that it is bonded to.", "Measured: volume 12.40 Å³/atom (111 K, diffraction)."], "structure": {"cell": {"a": 6.153, "b": 7.253, "c": 9.417, "alpha": 104.35, "beta": 91.03, "gamma": 114.9}, "sites": [["N", "2i", 0.1213, 0.1429, 0.8458], ["H", "2i", 0.0785, 0.7192, 0.5704], ["H", "2i", 0.2787, 0.9633, 0.5427], ["H", "2i", 0.2801, 0.7285, 0.4368], ["H", "2i", 0.3239, 0.4544, 0.56], ["H", "2i", 0.3735, 0.507, 0.2379], ["H", "2i", 0.4791, 0.281, 0.9411], ["Cu", "1a", 0, 0, 0], ["C", "2i", 0.0369, 0.8794, 0.2627], ["C", "2i", 0.0237, 0.2278, 0.629], ["C", "2i", 0.162, 0.7968, 0.487], ["C", "2i", 0.2678, 0.3642, 0.6399], ["C", "2i", 0.3562, 0.2721, 0.8526], ["C", "2i", 0.4358, 0.3866, 0.7511], ["Br", "2i", 0.1009, 0.7172, 0.8756], ["Cl", "2i", 0.3336, 0.0521, 0.2615]], "relaxed_in": "r²SCAN+rVV10", "before_relaxation": {"source": "a measured one from the Crystallography Open Database", "space_group": "P-1", "cell": {"a": 6.095, "b": 7.472, "c": 9.565, "alpha": 104.58, "beta": 91.81, "gamma": 112.83}, "sites": [["N", "2i", 0.124, 0.1447, 0.8525], ["H", "2i", 0.0662, 0.724, 0.5509], ["H", "2i", 0.2427, 0.929, 0.5279], ["H", "2i", 0.2495, 0.7242, 0.4395], ["H", "2i", 0.3295, 0.4359, 0.5886], ["H", "2i", 0.3983, 0.5364, 0.2249], ["H", "2i", 0.4683, 0.2776, 0.9397], ["Cu", "1a", 0, 0, 0], ["C", "2i", 0.029, 0.8716, 0.2576], ["C", "2i", 0.0354, 0.2334, 0.6384], ["C", "2i", 0.1472, 0.7879, 0.4807], ["C", "2i", 0.2765, 0.3608, 0.6543], ["C", "2i", 0.3594, 0.2675, 0.8646], ["C", "2i", 0.4399, 0.3784, 0.7661], ["Br", "2i", 0.1048, 0.7292, 0.8727], ["Cl", "2i", 0.3234, 0.038, 0.2642]]}}, "notes_on_the_results": {"notes": ["DFT reaches this structure both by itself and after a learned potential has taken the relaxation's first steps. No distortion of lower symmetry was looked for, except any that an order of spins or orbitals brings, so the crystal may be unstable against one.", "The lowest orders that were compared lie within 1 meV per magnetic atom of each other, so in this method the crystal would order only below about 10 K, if at all, unless other pairs of spins couple more strongly.", "The strongest bonds, judged by their lengths, form separate CuC₁₂N₂H₁₂Br₂Cl₂ groups, and the shortest contact between those is H–H at 2.38 Å. Between atoms other than H it is C–Br at 3.47 Å.", "The formation energy is relative to N₂ molecules, H₂ molecules, fcc Cu, graphite, solid Br₂ and Cl₂ molecules.", "The magnetic order is undecided, since the lowest states are too close to rank with confidence.", "The band gap runs from the top of the valence bands at the zone-boundary point k = (0.5, 0, −0.5) in the majority spin to the bottom of the conduction bands at the zone-boundary point k = (0, 0.5, 0) in the other. The least direct gap within one spin lies at a point near k = (0.19, −0.37, 0.02). Here k is in the reciprocal axes of the conventional cell."]}, "run_times": {"relaxation_and_ground_state": ["The learned potential PET-MAD, first guess at the structure, which DFT may not use (31 atoms): 2.1 min on 4 vCPUs (AMD EPYC).", "r²SCAN+rVV10 single point, 17 runs: from 4 s (31 atoms, 24 k-points, light settings) to 13 s (62 atoms, 12 k-points, spin-polarised, light settings) on 16 vCPUs (AMD EPYC), summing to 2.4 min.", "r²SCAN+rVV10 relaxation, 4 runs (spin-polarised): from 26 s (31 atoms, 18 k-points, 11 steps) to 52 s (62 atoms, 60 k-points, 2 steps) on 16 vCPUs (AMD EPYC), summing to 2.3 min.", "r²SCAN+rVV10 single point with band energies, 3 runs (31 atoms, 120 k-points, spin-polarised): from 28 s (bands at 15 k-points) to 41 s (bands at 51 k-points) on 16 vCPUs (AMD EPYC), summing to 99 s.", "Together these used 1.8 vCPU-hours."]}}